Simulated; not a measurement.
{"material": "amorphous Hf₇₃Nb₁₇La₁₀ oxide", "nominal_atomic_percent": {"Hf": 24.05, "La": 3.29, "Nb": 5.6, "O": 67.05}, "how_its_cells_were_made": "The learned potential PET-MAD-S 1.6 cooled 6 melts of about 100 atoms (starting temperature 4200 to 4500 K) at 93 to 290 K/ps, with its pressure corrected to DFT's, to 45% of their starting temperature, and then to 300 K in a few ps. VASP, in r²SCAN+rVV10 without spin, then relaxed each glass's atoms and volume at 0 K. Springs kept the hot anions from pairing. So fast a quench leaves more disorder than a real glass has, and the composition may really crystallise or unmix.", "cell": "Number 5 of 6. One cell's values scatter about the glass's.", "atoms_in_the_cell": {"Hf": 24, "La": 2, "Nb": 6, "O": 66}, "structure": {"method": "A learned potential's quench, last relaxed in r²SCAN+rVV10 by our DFT code.", "cubic_cell_side_angstrom": 10.713, "positions_angstrom": {"Hf": [[9.11, 4.65, 6.28], [0.16, 5.46, 1.41], [3.3, 2.95, 6.5], [6.89, 4.88, 3.88], [8.19, 5.81, 10.16], [7.06, 0.26, 1.26], [1.12, 3.38, 4.0], [10.04, 10.52, 10.34], [5.4, 7.38, 9.39], [1.84, 7.81, 3.02], [0.5, 1.53, 7.36], [3.76, 5.06, 3.13], [5.55, 10.69, 5.22], [9.11, 8.13, 2.44], [3.98, 9.85, 7.98], [8.91, 2.59, 2.47], [5.92, 3.6, 8.46], [7.36, 10.54, 8.14], [9.79, 8.24, 7.98], [1.95, 7.55, 9.63], [4.19, 1.91, 3.13], [4.73, 5.98, 6.56], [1.19, 0.3, 2.24], [9.09, 0.15, 4.63]], "La": [[2.95, 2.43, 10.18], [5.69, 7.82, 2.26]], "Nb": [[7.4, 7.73, 5.5], [3.61, 9.91, 0.35], [1.75, 9.62, 5.82], [1.17, 6.31, 6.45], [5.83, 3.79, 1.09], [8.94, 2.97, 9.3]], "O": [[1.92, 7.5, 5.09], [3.93, 7.8, 10.71], [8.41, 7.25, 8.92], [8.71, 1.79, 0.64], [9.68, 2.9, 7.26], [1.0, 8.42, 7.09], [9.23, 6.62, 0.97], [3.28, 0.68, 1.51], [0.96, 0.8, 0.36], [2.08, 9.13, 1.47], [2.2, 0.16, 7.26], [2.51, 9.47, 9.46], [0.08, 0.01, 5.85], [7.37, 1.93, 8.59], [3.8, 3.54, 1.71], [6.56, 6.72, 0.14], [9.06, 8.91, 4.35], [6.28, 8.86, 4.51], [5.34, 0.28, 3.26], [10.3, 1.68, 9.29], [0.09, 8.62, 9.78], [5.39, 9.78, 0.86], [7.92, 10.41, 10.18], [8.14, 8.9, 6.86], [8.55, 3.73, 4.51], [3.58, 7.08, 2.81], [5.1, 5.89, 4.57], [5.54, 5.44, 2.11], [1.86, 2.74, 8.15], [3.73, 9.52, 5.87], [5.53, 0.23, 7.26], [7.69, 6.84, 3.49], [1.6, 9.71, 3.88], [10.6, 3.65, 2.29], [7.2, 3.89, 10.27], [5.93, 7.62, 6.66], [8.21, 4.55, 8.21], [9.82, 6.66, 6.51], [1.37, 2.39, 5.75], [10.13, 9.82, 1.69], [9.82, 4.38, 10.37], [7.43, 5.73, 5.76], [0.06, 7.0, 2.84], [10.38, 1.42, 3.53], [7.95, 0.88, 3.05], [1.73, 5.18, 2.92], [0.95, 6.32, 8.33], [5.23, 4.02, 6.52], [2.11, 1.87, 3.15], [5.6, 3.37, 3.46], [3.12, 3.75, 4.5], [5.89, 9.2, 8.86], [9.57, 10.31, 8.25], [7.55, 9.14, 1.88], [4.1, 0.45, 9.69], [7.68, 4.15, 2.03], [4.17, 1.52, 5.22], [7.53, 0.51, 5.79], [2.79, 5.23, 6.65], [3.66, 7.58, 8.1], [5.82, 1.92, 1.22], [0.35, 4.82, 5.49], [4.8, 3.99, 10.19], [1.59, 6.24, 0.38], [5.64, 5.65, 8.39], [4.34, 2.47, 8.2]]}}, "density": {"method": "The volume that VASP's r²SCAN+rVV10 gave after the learned potential's quench.", "known_error": "It was 4% from the measured density (root mean square) in 45 oxide glasses and dense films.", "g_per_cm3": 8.34}, "thermal_conductivity": {"method": "Calculated by the harmonic theory of Allen and Feldman, in r²SCAN+rVV10 without spin, by our plane-wave PAW DFT code. That relaxed the cell's atoms again at its volume, to 0.003 eV/Å, and found its force constants by perturbation theory, at 500 eV and Γ. They were interpolated to 4×4×4 wavevectors, with the long-ranged forces of the Born charges. A mode's diffusivity sums its couplings to the others by the heat flux, and we gave that sum's delta function a Gaussian's standard deviation of 1.1 meV, which is four spacings of the lower half of the modes. The modes have Bose–Einstein statistics, and the structure is frozen at every temperature. Anharmonicity, the long free paths of sound waves, any electrons' heat and a film's interfaces are left out.", "known_error": "It usually reads low, and it failed its check on films. For about 55 bulk oxide glasses at room temperature, it gave a median 0.8 of the measured value, and 0.65 to 1.1 for eight in ten. About a quarter of those were measured as diffusivities, which we multiplied by our own heat capacities. For 19 oxide and nitride films the median was 0.8 too, but that range was 0.5 to 1.6, and it predicted the changes between one laboratory's films no better than assuming none. In–Zn and In–Ga–Zn oxides read 0.45 to 0.75, and no oxide of Hf or Zr could be checked. Other temperatures are nearly unchecked, and the cold values can be much lower still, as Si₃N₄'s was at 100 K.", "cautions": ["Some of these results are doubtful; see the notes after them."], "at_300_k_w_per_m_k": 0.829, "along_x_y_and_z_at_300_k_w_per_m_k": [0.847, 0.809, 0.832], "by_temperature_w_per_m_k": {"100 K": 0.412, "150 K": 0.562, "200 K": 0.679, "250 K": 0.766, "300 K": 0.829, "400 K": 0.91, "500 K": 0.956, "600 K": 0.983}, "notes_on_the_results": {"cautions": ["In this cell, some interpolated modes away from Γ are imaginary, and are left out."]}}, "dielectric_response": {"method": "Perturbation theory in r²SCAN+rVV10 by our DFT code, on a shifted 2×2×2 mesh, with the ions' part from the harmonic modes at Γ. One soft mode can dominate that part in a cell.", "known_error": "These weren't themselves checked against measurements. In 356 oxide cells both constants were a median 2% above those of a method in VASP, whose static constant erred by about 25% against measured oxides. That one was 1.6 to 1.8 times too high for five of nine films with much La or Zr, and only 0.4 to 0.6 of the four highest measured constants, those of Nb₂O₅, SrTa₂O₆, LaLuO₃ and a bismuth borate.", "electronic_dielectric_constant": 4.55, "static_dielectric_constant": 22.0, "mean_born_charges_e": {"Hf": 5.05, "La": 4.42, "Nb": 5.75, "O": -2.49}}, "notes_on_the_results": {"remarks": ["1 of the 6 melts showed Bragg peaks at first, and ended amorphous only when cooled again, faster."]}, "run_times": ["r²SCAN+rVV10 relaxation, perturbation theory with a field and Allen–Feldman sums in our DFT code (98 atoms): 748 s on 16 vCPUs (AMD EPYC)."]}